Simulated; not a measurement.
{"formula": "InTi2Br8", "space_group": "C2/m", "property": "relaxed structure and formation energy", "method": {"name": "r²SCAN+U+rVV10 (U = 1.4 eV on Ti)", "program": "dft", "known_error": "On oxides and halides with a U in our tests, it missed measured formation enthalpies by 0.03 eV per atom and volumes by 2% on average. Its competing phases and elements may have used any of our builds. Put on one zero, their energies agreed within 0.13 meV per atom in nine of ten, but about one magnetic run in fifty ended in another state."}, "notes": ["DFT took every step of the relaxation. No distortion of lower symmetry was looked for, except any that an order of spins or orbitals brings, so the crystal may be unstable against one.", "The hull is built from a list of measured and predicted phases of these elements, in the same method. Most of those were relaxed by a learned potential and then loosely by DFT, which in a few left the potential's cell as it was.", "The energies of the metals with a U, and of O₂, F₂ and Cl₂, each have a shift that is fitted to measured formation enthalpies.", "A label such as Br1 counts that element's sites, in the structure's order.", "The formation energy is relative to fcc In, Ti's fitted energy and solid Br₂.", "Our list of phases has no other structure of this formula, so none was compared.", "Its gap is called direct or indirect in the zone of the magnetic cell, which is twice as large as the crystal's primitive cell and folds its bands.", "In our tests on five chlorides and bromides, the gap in r²SCAN with a U was up to 1.5 eV too narrow.", "r²SCAN+U+rVV10 can choose the wrong magnetic order, or give one to a crystal that really has none.", "A U can give moments to a compound with one d electron that really has none, as it does the metal SrVO₃, and VO₂, whose ions really pair."], "caution": "Some of these results are doubtful; see the notes after them.", "values": {"formation_energy_eV_per_atom": -1.116, "energy_above_hull_meV_per_atom": 176, "band_gap_eV": 0.68, "gap_is_direct": false, "least_direct_gap_eV": 0.7, "density_g_per_cm3": 3.7, "volume_Å3_per_atom": 34.63, "magnetic_order": "antiferromagnetic", "kind_of_order_is_decided_in_this_method": true, "net_moment_μB_per_formula_unit": 0.0, "dimensions_of_bonding": 1, "is_polar": false, "nearest_neighbours_Å": {"Ti–Br": 2.36, "In–Br": 2.92}, "neighbours": {"In": "6 Br (4 at 2.92 and 2 at 3.00 Å) [InBr₆ octahedron, angles 76 to 104°]", "Ti": "4 Br (1 at 2.36, 1 at 2.41 and 2 at 2.44 Å) [TiBr₄ tetrahedron, angles 94 to 113°]", "Br1": "1 Ti at 2.41 Å and 1 In at 3.00 Å (Ti–Br–In 127°)", "Br2": "1 Ti at 2.36 Å", "Br3": "1 Ti at 2.44 Å and 1 In at 2.92 Å (Ti–Br–In 94°)"}, "shortest_distances_of_other_pairs_Å": {"In–Ti": 3.93}, "lowest_mixture_of_other_formulas": [{"formula": "TiBr3", "space_group": "P-1", "share_of_atoms": 0.727, "formation_energy_eV_per_atom": -1.432, "structure_is_from": "the Materials Project"}, {"formula": "InBr3", "space_group": "C2/m", "share_of_atoms": 0.151, "formation_energy_eV_per_atom": -1.007, "structure_is_from": "the Materials Project"}, {"formula": "In7Br9", "space_group": "Pa-3", "share_of_atoms": 0.121, "formation_energy_eV_per_atom": -0.812, "structure_is_from": "the Materials Project"}], "energy_above_that_mixture_meV_per_atom": 176}, "structure": {"cell": {"a": 14.006, "b": 7.996, "c": 6.843, "beta": 96.22}, "sites": [["In", "2a", 0, 0, 0], ["Ti", "4i", 0.1961, 0, 0.6296], ["Br", "4i", 0.1823, 0, 0.275], ["Br", "4i", 0.3571, 0, 0.7749], ["Br", "8j", 0.1004, 0.224, 0.7538]], "relaxed_in": "r²SCAN+U+rVV10 (U = 1.4 eV on Ti)", "before_relaxation": {"source": "a calculated one from the Alexandria database", "space_group": "C2/m", "cell": {"a": 14.149, "b": 10.163, "c": 7.247, "beta": 100.11}, "sites": [["In", "2a", 0, 0, 0], ["Ti", "4i", 0.2089, 0, 0.659], ["Br", "4i", 0.1967, 0, 0.3258], ["Br", "4i", 0.3717, 0, 0.8036], ["Br", "8j", 0.1261, 0.1841, 0.7608]]}}, "notes_on_the_results": {"notes": ["The crystal's relaxation moved far from the starting structure.", "Through its 6 Br, In shares edges with 2 Ti, and corners with 2 Ti. Through its 4 Br, Ti shares an edge with 1 In, and a corner with 1 In.", "The strongest bonds, judged by their lengths, form chains, and the shortest contact between those is Br–Br at 3.78 Å.", "Occupations of the d shells' natural orbitals, out of 1 for each spin, with U = 1.4 eV on Ti: Ti, majority 0.89, 0.26, 0.23, 0.20, 0.14 and minority 0.20, 0.19 × 2, 0.12, 0.10.", "The electrons with a U may settle in several states, and this is the lowest that a search found in this cell."]}, "run_times": {"relaxation_and_ground_state": ["The learned potential PET-MAD, first guess at the structure, which DFT may not use (11 atoms): 16 s on 4 vCPUs (Intel Xeon).", "r²SCAN+U+rVV10 single point, 6 runs (11 atoms): from 9 s (48 k-points, light settings) to 19 s (24 k-points, spin-polarised) on 4 vCPUs (Intel Xeon), summing to 88 s.", "r²SCAN+U+rVV10 single point, 41 runs (spin-polarised): from 6 s (11 atoms, 48 k-points, light settings) to 19 s (22 atoms, 32 k-points, light settings) on 16 vCPUs, summing to 7.5 min.", "r²SCAN+U+rVV10 search for the lowest filling of the orbitals, 4 runs (spin-polarised, light settings): from 52 s (22 atoms, 4 k-points) to 4.6 min (11 atoms, 6 k-points) on 4 vCPUs (Intel Xeon), summing to 11 min.", "r²SCAN+U+rVV10 relaxation, 11 runs (spin-polarised): from 8 s (11 atoms, 30 k-points, 2 steps) to 82 s (22 atoms, 72 k-points, 7 steps) on 16 vCPUs, summing to 5.4 min.", "r²SCAN+U+rVV10 single point with band energies, 2 runs (22 atoms, 48 k-points, spin-polarised): 29 s (bands at 14 k-points) and 55 s (bands at 65 k-points) on 16 vCPUs (Intel Xeon).", "Together these used 4.7 vCPU-hours."]}}